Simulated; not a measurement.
{"formula": "C6H2N6O2", "space_group": "P2_1/c", "property": "electric field gradients and quadrupole couplings", "method": {"name": "r²SCAN+rVV10", "program": "dft", "known_error": "In our tests on 74 crystals, 83 quadrupole couplings of various elements lay typically 10% from the measured ones, and within 25% four times in five, though small ones can be far off."}, "notes": ["The gradients are for atoms at rest. Vzz is the tensor's principal value of largest size. A coupling is the size of eQVzz/h, for the isotope's tabulated quadrupole moment Q (Stone, IAEA, INDC(NDS)-0833, 2021). A site's number counts its element's sites in the structure's order.", "Our tests had no ²H, and no ¹⁴N in a molecule. Where water or a CH₃, NH₃ or NH₄ group turns, a measured coupling is an average, and can be far smaller.", "The remaining notes are on the crystal's structure and ground state.", "In a crystal of molecules, the gap in r²SCAN+rVV10 was typically 35 to 45% narrower than by G₀W₀ in our tests."], "caution": "Some of these results are doubtful; see the notes after them.", "structure": {"cell": {"a": 6.461, "b": 5.569, "c": 9.142, "beta": 99.8}, "sites": [["C", "4e", 0.0697, 0.1832, 0.1259], ["C", "4e", 0.1331, 0.6908, 0.475], ["C", "4e", 0.1955, 0.5197, 0.587], ["H", "4e", 0.4275, 0.1411, 0.3825], ["O", "4e", 0.1289, 0.1788, 0.728], ["N", "4e", 0.2894, 0.6515, 0.9776], ["N", "4e", 0.3887, 0.5738, 0.6555], ["N", "4e", 0.4346, 0.7323, 0.086]], "relaxed_in": "r²SCAN+rVV10", "starting_structure": "a measured one from the Crystallography Open Database"}, "values": {"sites": {"C1": {"Vzz_1e21_V_per_m2": 4.18, "asymmetry": 0.09}, "C2": {"Vzz_1e21_V_per_m2": -1.63, "asymmetry": 0.64}, "C3": {"Vzz_1e21_V_per_m2": -1.59, "asymmetry": 0.8}, "H": {"Vzz_1e21_V_per_m2": 3.01, "asymmetry": 0.15, "isotope": "2H", "quadrupole_coupling_size_MHz": 0.208, "highest_NQR_line_MHz": 0.164}, "O": {"Vzz_1e21_V_per_m2": -17.8, "asymmetry": 0.24, "isotope": "17O", "quadrupole_coupling_size_MHz": 11.0, "highest_NQR_line_MHz": 3.27}, "N1": {"Vzz_1e21_V_per_m2": -9.21, "asymmetry": 0.42, "Vzz_axis": "at 67° to its shortest bond (to N)", "isotope": "14N", "quadrupole_coupling_size_MHz": 4.55, "highest_NQR_line_MHz": 3.89}, "N2": {"Vzz_1e21_V_per_m2": -9.87, "asymmetry": 0.29, "Vzz_axis": "at 67° to its shortest bond (to N)", "isotope": "14N", "quadrupole_coupling_size_MHz": 4.88, "highest_NQR_line_MHz": 4.01}, "N3": {"Vzz_1e21_V_per_m2": 5.93, "asymmetry": 0.65, "Vzz_axis": "at 89° to the line to its nearest atom, an H", "isotope": "14N", "quadrupole_coupling_size_MHz": 2.93, "highest_NQR_line_MHz": 2.68}}}, "ground_state": {"method": "r²SCAN+rVV10", "program": "dft", "energy_above_hull_meV_per_atom": 353, "magnetic_order": "none"}, "notes_on_the_results": {"notes": ["By Löwdin's projections, N1's p orbital along the axis of Vzz holds 1.53 electrons, and the two across it 1.10 each on average; N2's p orbital along the axis of Vzz holds 1.54 electrons, and the two across it 1.08 each on average; N3's p orbital along the axis of Vzz holds 1.01 electrons, and the two across it 1.34 each on average. These counts move charge from anions to cations, so they compare only between sites with like neighbours, and to about 0.03 electron. In our tests such counts followed large changes of a gradient, but not always those of about 10%.", "Where the asymmetry is near 1, Vzz's sign and axis say little."]}, "run_times": {"this_property": ["r²SCAN+rVV10 single point with electric field gradients (32 atoms, 120 k-points): 11 s on 16 vCPUs (AMD EPYC).", "r²SCAN+rVV10 single point (32 atoms, 120 k-points): 10 s on 16 vCPUs (AMD EPYC).", "Together these used 5.6 vCPU-minutes."]}}